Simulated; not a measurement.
{"material": "P6₃/mmc Ru(0001) on P6₃/mcm Ti₅Si₃(0001)", "family": "joints between two conductors", "design": {"substrate": "Ti5Si3", "film": "Ru", "fit": 1}, "method": "One abrupt interface between two stoichiometric slabs in vacuum, at 0 K, with the film strained to the substrate. Indices are on the axes of each space group's standard setting. Each crystal was relaxed beforehand in r²SCAN+rVV10 in VASP. The learned potential PET-MAD ranked its faces and endings, and with D3 chose the arrangement, and but for magnetic metals and some other magnets set the film's thinning and inner displacements and each slab's far face, which DFT holds as they are. r²SCAN+rVV10 in our DFT code (PAW, 480 eV, dipole correction) relaxed up to 6 Å on each side of the interface, and the same atoms of each slab alone, for up to three pairs of endings. The values are those of the pair with the highest work of separation less the cost of its two cuts, which is the potential's less what the bare slabs gain in DFT.", "check_against_measurements": {"summary": "The works were compared with published values for 30 pairs. The 6 pairs of solid elements, whose values rest on estimated surface energies, were 0.27 J/m² off (root mean square), but the 24 of a metal on a carbide, nitride or boride, mostly measured as liquid drops and then raised by 28% (the median by which the solid metals' calculated surface energies exceed their liquids' measured surface tensions), were 1.3 J/m² too high on average, and their differences hardly beat predicting none (1.15 against 1.26 J/m²). The work functions of 41 faces, nearly all of elements, were 0.31 eV off, and 0.11 eV too low on average. Works between other compounds, and the distance, are unchecked. About a fifth of the library was added after this comparison: most of its magnets, ordered alloys and semimetals, every crystal of over 24 atoms, and those with Pr, Nd or a noble gas.", "properties": {"work of separation": {"bar": "missed, with an error in a change of 1.18 J/m², against a bar of 0.45 and 1.44 for predicting no change", "least_change_taken_as_resolved": "1.45 J/m²"}, "contact potential": {"bar": "missed, with an error in a change of 0.41 eV, against a bar of 0.30 and 0.82 for predicting no change", "least_change_taken_as_resolved": "0.45 eV"}}}, "warnings": ["Nothing tests how far the two crystals would react in time, or whether this interface could be grown. Other faces, endings or oxygen contents can give very different values."], "substrate": {"formula": "Ti5Si3", "space_group": "P6_3/mcm", "lattice_lengths_A": [7.44, 7.44, 5.104], "face": "(0001)", "cells_in_the_ending": 1, "outer_planes_before_relaxing": "Ti₃Si₃, Ti₂ at 1.3 Å, Ti₃Si₃ at 2.6 Å", "on_the_relaxed_bare_face": "each element's outermost atom lies at a depth of 0.0 Å for Si and 0.2 Å for Ti", "bare_work_function_eV": 4.41}, "film": {"formula": "Ru", "space_group": "P6_3/mmc", "lattice_lengths_A": [2.699, 2.699, 4.267], "face": "(0001)", "cells_in_the_ending": 1, "outer_planes_before_relaxing": "Ru, Ru at 2.1 Å", "note": "The lattice lengths are the unstrained crystal's, and the bare levels the strained film's.", "bare_work_function_eV": 4.96}, "fit": "7 cells of Ru(0001) on 1 of Ti₅Si₃(0001), with [5-4-10] along [11-20], in 47.9 Å² and 82 atoms; the film is strained by +4.2% and +4.2% in the plane and −2.0% along its normal", "values": {"work_of_separation_J_per_m2": 5.26, "shortest_distance_across_A": 2.41, "contact_potential_eV": 0.55}, "standard_errors": {"work_of_separation_J_per_m2": 0.03, "contact_potential_eV": 0.58}, "definitions": {"work_of_separation_J_per_m2": "The energy to part the interface into two relaxed slabs, with the film still strained.", "shortest_distance_across_A": "The shortest distance between an atom of the substrate and one of the film.", "contact_potential_eV": "The film's work function less the substrate's, on the bare faces that join.", "standard_errors": "Rough allowances for tied endings, a field in a slab, charge in r²SCAN's bands or a semimetal's gap on the k-mesh. They aren't statistical, and leave out the method's own error."}, "search": ["the learned potential PET-MAD, with D3's dispersion, relaxed 64 placings of 3 pairs of endings, and has a work of separation of 5.59 J/m² for this one", "Ti₅Si₃ ends, before relaxing and in one cell of its face, in Ti₃Si₃, Ti₂ at 1.3 Å, Ti₃Si₃ at 2.6 Å", "Ru ends, before relaxing and in one cell of its face, in Ru, Ru at 2.1 Å"], "other_endings": ["in the same DFT with Ti₅Si₃ ending in Ti, Ti₃Si₃ at 1.3 Å, Ti₂ at 2.6 Å (the cut goes through a plane of Ti₂, and leaves it partly filled, with Ti), which ranks 0.01 J/m² behind: contact potential +1.71 eV and work of separation 5.31 J/m², with a bare work function of 3.25 eV for Ti₅Si₃ and Ru–Ti nearest across (its joined cell's furthest atom, of Ru, moved 0.99 Å)", "in the same DFT with Ti₅Si₃ ending in Ti₂, Ti₃Si₃ at 1.3 Å, Ti₂ at 2.6 Å, which ranks 0.45 J/m² behind: contact potential +2.05 eV and work of separation 4.83 J/m², with a bare work function of 2.91 eV for Ti₅Si₃ and Ru–Si nearest across (its joined cell's furthest atom, of Ru, moved 0.72 Å)", "another pair of endings ties with the first, in this ranking or in the potential's alone, so its values could have come first"], "bonding": "shortest distance across 2.41 Å (Ru–Si, the film's atom first); contacts within 1.17 times their covalent radii and 0.7 Å of both atoms' shortest: Ru–Si 18.8 per nm² at 2.41–2.56 Å, Ru–Ti 27.1 per nm² at 2.52–3.18 Å", "structure": {"cell_A": [[7.44, 0.0, 0.0], [-3.72, 6.443, 0.0], [0.0, 0.0, 38.4]], "symbols": "Ti Ti Ti Ti Ti Si Si Si Ti Ti Ti Ti Ti Si Si Si Ti Ti Ti Ti Ti Si Si Si Ti Ti Ti Ti Ti Si Si Si Ti Ti Ti Ti Ti Si Si Si Ru Ru Ru Ru Ru Ru Ru Ru Ru Ru Ru Ru Ru Ru Ru Ru Ru Ru Ru Ru Ru Ru Ru Ru Ru Ru Ru Ru Ru Ru Ru Ru Ru Ru Ru Ru Ru Ru Ru Ru Ru Ru", "substrate_atoms": 40, "positions_from_the_learned_potential_A": [[3.72, 2.15, 7.39], [-0.0, 4.29, 7.38], [-2.8, 4.85, 8.8], [5.59, 0.0, 8.8], [0.92, 1.6, 8.8], [5.97, 2.55, 8.56], [2.94, 0.0, 8.56], [2.25, 3.9, 8.56], [-0.0, 4.3, 9.88], [3.72, 2.15, 9.88], [6.51, 1.61, 11.18], [-1.86, 6.44, 11.18], [2.79, 4.83, 11.18], [5.18, 3.91, 11.22], [0.8, 6.44, 11.22], [1.46, 2.53, 11.22], [3.72, 2.15, 12.46], [-0.0, 4.29, 12.46], [4.65, 4.83, 13.74], [1.86, 6.44, 13.74], [0.93, 1.61, 13.74], [-1.46, 2.53, 13.74], [-0.8, 6.44, 13.74], [2.26, 3.92, 13.74], [0.0, 4.3, 15.04], [3.72, 2.15, 15.0], [6.5, 1.61, 16.29], [1.86, 0.01, 16.29], [2.8, 4.82, 16.29], [-2.24, 3.91, 16.26], [0.79, 6.42, 16.26], [1.45, 2.55, 16.26], [3.72, 2.15, 17.54], [-0.0, 4.3, 17.8], [-2.81, 4.88, 18.7], [1.91, 6.44, 18.69], [0.91, 1.57, 18.69], [5.91, 2.52, 18.79], [2.95, 0.06, 18.79], [2.3, 3.86, 18.79], [2.66, 3.38, 31.02], [3.72, 2.15, 29.01], [2.66, 3.38, 26.91], [3.72, 2.15, 24.83], [2.67, 3.32, 22.71], [3.72, 2.15, 20.13], [3.19, 0.62, 31.02], [0.53, 5.83, 29.01], [3.19, 0.62, 26.91], [0.51, 5.86, 24.84], [3.22, 0.66, 22.71], [0.52, 5.75, 20.68], [0.53, 1.54, 31.02], [1.6, 0.31, 29.01], [0.53, 1.54, 26.91], [1.62, 0.31, 24.82], [0.57, 1.56, 22.79], [1.56, 0.25, 20.74], [0.0, 4.3, 31.02], [1.06, 3.07, 29.01], [0.0, 4.3, 26.91], [1.09, 3.07, 24.84], [-0.0, 4.3, 22.82], [1.0, 3.12, 20.68], [-2.65, 5.22, 31.02], [-1.59, 3.99, 29.01], [-2.66, 5.22, 26.91], [-1.61, 3.96, 24.84], [-2.66, 5.17, 22.79], [-1.52, 4.02, 20.68], [2.13, 6.14, 31.02], [3.19, 4.91, 29.01], [2.13, 6.14, 26.91], [3.18, 4.89, 24.82], [2.08, 6.15, 22.79], [3.15, 4.97, 20.74], [5.32, 2.46, 31.02], [6.38, 1.23, 29.01], [5.32, 2.46, 26.91], [6.36, 1.25, 24.82], [5.25, 2.47, 22.71], [6.44, 1.23, 20.74]], "relaxed_positions_A": [[3.72, 2.15, 7.39], [-0.0, 4.29, 7.38], [-2.8, 4.85, 8.8], [5.59, 0.0, 8.8], [0.92, 1.6, 8.8], [5.97, 2.55, 8.56], [2.94, 0.0, 8.56], [2.25, 3.9, 8.56], [-0.0, 4.3, 9.88], [3.72, 2.15, 9.88], [6.51, 1.61, 11.18], [-1.86, 6.44, 11.18], [2.79, 4.83, 11.18], [5.18, 3.91, 11.22], [0.8, 6.44, 11.22], [1.46, 2.53, 11.22], [3.72, 2.15, 12.46], [-0.0, 4.29, 12.46], [4.65, 4.83, 13.74], [1.86, 6.44, 13.74], [0.93, 1.61, 13.74], [-1.46, 2.53, 13.74], [-0.8, 6.44, 13.74], [2.26, 3.92, 13.74], [0.0, 4.3, 15.05], [3.72, 2.15, 15.0], [6.5, 1.61, 16.3], [1.86, 0.01, 16.3], [2.8, 4.82, 16.3], [-2.23, 3.91, 16.28], [0.78, 6.42, 16.28], [1.45, 2.56, 16.28], [3.72, 2.15, 17.57], [-0.0, 4.3, 17.81], [-2.81, 4.86, 18.71], [1.9, 6.44, 18.72], [0.91, 1.58, 18.71], [5.91, 2.52, 18.82], [2.94, 0.06, 18.82], [2.3, 3.86, 18.82], [2.66, 3.38, 31.05], [3.72, 2.15, 29.05], [2.66, 3.38, 26.94], [3.72, 2.15, 24.86], [2.67, 3.33, 22.76], [3.72, 2.15, 20.08], [3.19, 0.61, 31.05], [0.53, 5.83, 29.05], [3.19, 0.61, 26.94], [0.51, 5.85, 24.86], [3.22, 0.65, 22.76], [0.51, 5.75, 20.72], [0.53, 1.53, 31.05], [1.6, 0.31, 29.05], [0.53, 1.54, 26.94], [1.6, 0.3, 24.85], [0.57, 1.55, 22.82], [1.55, 0.24, 20.78], [0.0, 4.3, 31.05], [1.06, 3.07, 29.05], [-0.0, 4.3, 26.94], [1.09, 3.08, 24.86], [-0.0, 4.3, 22.85], [1.0, 3.13, 20.72], [-2.66, 5.22, 31.05], [-1.59, 3.99, 29.05], [-2.66, 5.22, 26.94], [-1.6, 3.96, 24.86], [-2.66, 5.18, 22.82], [-1.51, 4.02, 20.72], [2.13, 6.14, 31.05], [3.19, 4.91, 29.05], [2.13, 6.14, 26.94], [3.18, 4.9, 24.85], [2.09, 6.16, 22.82], [3.15, 4.98, 20.78], [5.32, 2.46, 31.05], [6.38, 1.23, 29.05], [5.31, 2.46, 26.94], [6.37, 1.24, 24.85], [5.27, 2.47, 22.76], [6.46, 1.23, 20.79]], "largest_force_eV_per_A": 0.017}, "run_times": ["structure search with the learned potential PET-MAD and D3 (82 atoms): 233 s on 16 vCPUs (AMD EPYC).", "r²SCAN+rVV10 relaxation of a slab in our DFT code, 7 runs (40 to 82 atoms): 38 to 401 s each on 16 vCPUs (AMD EPYC, Intel Xeon).", "r²SCAN+rVV10 single point of a slab in our DFT code, 7 runs (40 to 82 atoms): 36 to 320 s each on 16 vCPUs (AMD EPYC, Intel Xeon)."]}